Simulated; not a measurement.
{"formula": "SrBe3O4", "space_group": "P-62c", "property": "point defect", "of": {"defect": "O vacancy", "site": ["O", "2d", "2/3", "1/3", 0.25]}, "method": {"name": "DD-RSH-CAM supercell at one k-point, with the atoms held where r²SCAN left them after a search in PBEsol, and corrected for its size", "program": "VASP 6.6.1, with our DFT code for the band gap and the permittivities, and pydefect 0.10.1 for the correction", "known_error": "Seven anion vacancies' levels were 0.2 eV from measured ones on average."}, "notes": ["In our tests on nine oxides of Zn, Cd or main-group metals, DD-RSH-CAM's gap was always wider than the measured one, by 0.7 eV on average. So this gap may be too wide, and levels may lie nearer one edge or both than is given.", "The remaining notes are on the crystal's structure and ground state.", "The gap in r²SCAN is typically 20 to 30% too narrow, by our tests."], "caution": "Some of these results are doubtful; see the notes after them.", "structure": {"cell": {"a": 4.587, "c": 8.917}, "sites": [["Sr", "2c", "1/3", "2/3", 0.25], ["Be", "2a", 0, 0, 0], ["Be", "4f", "1/3", "2/3", 0.5711], ["O", "2d", "2/3", "1/3", 0.25], ["O", "6g", 0.3344, 0, 0]], "relaxed_in": "r²SCAN", "starting_structure": "a measured one from the Crystallography Open Database"}, "values": {"host_band_gap_eV": 7.71, "stable_charges": [2, 1, 0], "further_charges_may_be_stable": true, "transition_levels": [{"charges": "+2/+1", "above_valence_band_eV": 4.73, "below_conduction_band_eV": 2.98}, {"charges": "+1/0", "above_valence_band_eV": 5.57, "below_conduction_band_eV": 2.14}]}, "ground_state": {"method": "r²SCAN", "program": "our DFT code", "energy_above_hull_meV_per_atom": 0, "magnetic_order": "none"}, "notes_on_the_results": {"notes": ["Charges from +2 to 0 were calculated, in a supercell of 112 atoms whose images lie 10.0 Å apart. There, at one mean-value k-point, away from Γ, VASP relaxed eight defect structures with PBEsol, and then, with r²SCAN, the best at each charge that the defect held. A relaxation stops, often at its first step in the second functional, once it is predicted to gain under 4 meV more in the first or 8 meV in the second, and that gain is counted. One that runs out of steps may have up to 50 meV left. The size correction (after Kumagai and Oba) uses a static permittivity of 8.0 to 8.8 by axis. Of two sites it is on the one that is lowest at a charge of +2, by 1.00 eV in PBEsol. Its other charges were started only there, and on another site its levels may differ.", "VASP then ran DD-RSH-CAM on three of the defect's structures and on the perfect cell, with the atoms held. Those are the states that were stable in r²SCAN or might become so, and the hybrid hasn't tested any other charge. The valence-band top is the perfect cell's highest level, moved by r²SCAN's step from its k-point to the true top, and the gap of 7.7 eV is DD-RSH-CAM's by our DFT code. DD-RSH-CAM's share of exact exchange falls from 100% at short range to 34% at long range, which is the inverse of the crystal's electronic permittivity, and is half way between at 0.3 Å.", "As the Fermi level rises through the gap, the defect's charge goes from +2 to +1, then 0. (+2/+1) lies 4.73 eV above the valence-band top and 2.98 eV below the conduction-band bottom. (+1/0) lies 5.57 eV above the valence-band top and 2.14 eV below the conduction-band bottom. No negative state was found to be stable in the gap.", "Counting from the valence-band top, the study from r²SCAN's energies, in HSE06's gap of 5.7 eV, has (+2/+1) at 3.33 eV; (+1/0) at 4.13 eV. That puts (+2/+1) 2.40 eV and (+1/0) 1.59 eV below HSE06's conduction-band bottom.", "At a charge of +2, its 2 nearest Be (at first 1.59 Å away) move about 0.3 Å outwards. At a charge of +1, with one unpaired electron and 75% of the atoms' spin on two Be and six O, its 2 nearest Be (at first 1.59 Å away) move about 0.15 Å outwards. At a charge of 0, its 2 nearest Be (at first 1.59 Å away) move by under 0.05 Å on average.", "No run was made at a negative charge, since the search stops where PBEsol shows no level of the defect's own for more electrons, so such a state isn't ruled out."]}, "run_times": {"this_property": ["Our DFT code, r²SCAN DFPT permittivity and Born charges with their ground state (16 atoms, 75 k-points, further k-points of its own for the field's response): 9 s on 4 vCPUs (AMD EPYC 9R45).", "Our DFT code, RPA@r²SCAN dielectric matrix at one q-point with its ground state (16 atoms, 4 k-points, 678 empty bands, 150 eV screening cutoff): 9 s on 16 vCPUs (Intel Xeon).", "Our DFT code, DD-RSH-CAM single point (16 atoms, 48 k-points): 16 s on 16 vCPUs (Intel Xeon).", "Our DFT code, DD-RSH-CAM's screened stand-in single point with band energies (16 atoms, 48 k-points, bands at 1 k-point): 26 s on 16 vCPUs (Intel Xeon).", "Our DFT code, r²SCAN single point (16 atoms, 75 k-points): 10 s on 4 vCPUs (AMD EPYC).", "Our DFT code, HSE06 single point with band energies (16 atoms, 48 k-points, bands at 1 k-point): 12 s on 16 vCPUs (AMD EPYC).", "Our DFT code, r²SCAN single point with band energies (16 atoms, 196 k-points, bands at 4 k-points): 14 s on 4 vCPUs (Intel Xeon).", "Our DFT code, r²SCAN DFPT Γ-point phonons, permittivity and Born charges with their ground state (16 atoms, 75 k-points, further k-points of its own for the field's response): 21 s on 16 vCPUs (AMD EPYC).", "pydefect, finite-size charge corrections, 9 runs: 2 to 4 s each on 4 vCPUs, summing to 22 s.", "Its runs, timed or not, include those on the perfect crystal, and the semilocal search for the defect's structures."]}}